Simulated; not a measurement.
{"formula": "CsPbBr3", "space_group": "Pnma", "property": "relaxed structure and ground state", "method": {"name": "PBE", "program": "VASP 6.6.1", "in_general": "The crystal is relaxed with density functional theory in VASP, a plane-wave PAW code, using PBE, a GGA functional, with spin. DFT starts from a learned potential's guess (PET-MAD or PET-OMat) where that lies near the starting structure, and from the starting structure too where the guess goes far. A few collinear magnetic orders are tried wherever a moment survives, and the relaxation keeps the starting symmetry unless such an order lowers it. All this is at 0 K, for perfectly ordered crystals, without zero-point energy, spin–orbit coupling, a Hubbard U or long-range dispersion forces. VASP gives the energies, forces and stresses, and our own optimiser moves the atoms and the cell, with the stress corrected for the finite cutoff.", "caveats": ["Spin–orbit coupling, which is left out, may narrow this gap. In our tests on 186 insulators with lead, pooled over methods from PBE and r²SCAN to hybrids and G₀W₀, it took 0.3 eV off the gap in the median, and up to 1.4."]}, "structure": {"cell": {"a": 8.53, "b": 11.894, "c": 8.262}, "sites": [["Cs", "4c", 0.0576, 0.25, 0.4838], ["Pb", "4a", 0, 0, 0], ["Br", "4c", 0.4862, 0.25, 0.5729], ["Br", "8d", 0.2065, 0.538, 0.704]], "relaxed_in": "PBE", "starting_structure": "a measured one from the Crystallography Open Database", "before_relaxation": {"space_group": "Pnma", "cell": {"a": 8.244, "b": 11.735, "c": 8.198}, "sites": [["Cs", "4c", 0.031, 0.25, 0.493], ["Pb", "4a", 0, 0, 0], ["Br", "4c", 0.4963, 0.25, 0.5455], ["Br", "8d", 0.2065, 0.5239, 0.7061]]}}, "values": {"volume_Å3_per_atom": 41.91, "density_g_per_cm3": 4.59, "formation_energy_eV_per_atom": -1.328, "band_gap_eV": 2.12, "least_direct_gap_eV": 2.12, "magnetic_order": "none"}, "measured": ["Measured at an unlisted temperature: a = 8.244 Å, b = 11.735 Å and c = 8.198 Å (Stoumpos et al., Crystal Growth & Design, 2013; COD 4510745). The relaxed volume is 5.7% larger. In the measured cell, the relaxed fractional coordinates put every atom within 0.24 Å of its measured place."], "notes_on_the_results": {"notes": ["Relaxed CsPbBr₃: space group Pnma, 20 atoms in the primitive cell, 41.91 Å³ per atom, 4.59 g/cm³", "Neighbours: Cs has 8 Br at 3.71 to 4.08 Å [1 more Br at 4.64 Å]. Pb has 6 Br (2 at 3.04 and 4 at 3.05 Å) [PbBr₆ octahedron]. Br1 has 2 Pb at 3.04 Å (157° apart) and 2 Cs at 3.71 and 3.73 Å. Br2 has 2 Pb at 3.05 Å (154° apart) and 3 Cs (1 at 3.72, 1 at 3.97 and 1 at 4.08 Å).", "DFT ends in this structure both from the starting structure and from a learned potential's guess.", "Formation energy: −1.328 eV per atom, from bcc Cs (space group Im-3m), fcc Pb (space group Fm-3m) and solid Br₂ (space group Cmce).", "Magnetism: no moments survive from a start with parallel spins.", "Band gap (PBE): 2.12 eV, direct, at Γ. Spin–orbit coupling, which is left out, may narrow this gap. In our tests on 186 insulators with lead, pooled over methods from PBE and r²SCAN to hybrids and G₀W₀, it took 0.3 eV off the gap in the median, and up to 1.4."]}, "run_times": {"this_calculation": ["VASP, PBE single point, 2 runs (20 atoms, 8 k-points, spin-polarised, light settings): 69 to 99 s each on 32 vCPUs.", "The learned potential PET-OMat, finite-difference Hessian to precondition DFT's relaxation, 3 runs (20 atoms): 9 to 10 s each on 4 vCPUs (AMD EPYC), summing to 29 s.", "VASP, PBE relaxation, 3 runs (20 atoms): from 3.4 min (8 k-points, 4 steps) to 5.5 min (4 k-points, 6 steps) on 32 vCPUs, summing to 13 min.", "VASP, PBE single point with band energies (20 atoms, 18 k-points, bands at 51 k-points): 5.6 min on 32 vCPUs (AMD EPYC).", "Together these used 11 vCPU-hours."]}}